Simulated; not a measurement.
{"formula": "Ba3FeN3", "space_group": "P6_3/m", "property": "vacancy", "of": {"defect": "Fe vacancy", "charge": 0}, "method": {"name": "r²SCAN supercell, relaxed in a fixed cell", "program": "dft", "known_error": "In 25 pure metals the vacancy's energy was 0.3 eV from the measured one on average and up to 1.1 eV off, and five vacancies other than O's in compounds with a gap were 0.2 to 1.1 eV too low; no alloy or metallic compound was checked, and of magnetic compounds only two oxides, whose O vacancies were 0.3 and 0.9 eV too high."}, "notes": ["It is in an antiferromagnetic supercell of 84 atoms that repeats every 11.1 Å.", "In the compound the chemical potential of Fe is at most its element's, and wherever it is lower, the vacancy costs less by as much.", "Only the neutral defect was calculated, though in a crystal with a gap a charged one may cost less.", "The remaining notes are on the crystal's structure and ground state.", "r²SCAN can choose the wrong magnetic order, or give one to a crystal that really has none."], "caution": "The crystal's structure or ground state is in some doubt; see the notes after the results.", "values": {"formation_energy_with_its_atom_put_in_its_element_eV": 3.42, "the_same_with_no_atom_moved_eV": 6.83, "element_as": "ferromagnetic bcc Fe (space group Im-3m)", "change_of_net_moment_muB": 2.0}, "structure": {"cell": {"a": 8.106, "c": 5.554}, "sites": [["Ba", "6h", 0.3634, 0.0836, 0.25], ["Fe", "2c", "1/3", "2/3", 0.25], ["N", "6h", 0.1293, 0.6822, 0.25]], "relaxed_in": "r²SCAN", "starting_structure": "a calculated one from the Materials Project"}, "ground_state": {"method": "r²SCAN", "program": "dft", "energy_above_hull_meV_per_atom": 0, "magnetic_order": "antiferromagnetic"}, "notes_on_the_results": {"notes": ["Relaxing moves the nearest atoms: 3 N by between 0.77 Å inwards and 0.89 Å outwards. The distances that shorten by 0.4 Å or more, to under 3.6 Å, are 1 Ba–N from 3.15 to 2.54 Å, 1 N–N from 2.98 to 1.28 Å, 1 Ba–N from 4.36 to 3.12 Å, 1 Ba–N from 4.98 to 3.29 Å, 1 Ba–N from 4.52 to 3.32 Å and 1 N–N from 4.26 to 3.59 Å. One further Ba atom moves by 0.9 Å.", "The crystal's gap in r²SCAN is 0.28 eV, and the vacancy leaves 2.0 empty states in it, about 0.2 eV above the valence band.", "A learned potential (PET-OMat) gave DFT its first guess. It also pushed the atoms around this vacancy to look for other minima, and the lowest that it reached in that way led DFT to the form that counts. Such a search can miss a still lower one. Two further starting structures for DFT had a new bond between two of the vacancy's anions, or one anion moved into the empty site. Those gave no clearly lower form. Also relaxed: the same site from a starting structure with an anion in the empty site, 0.22 eV higher (its largest move is N's 2.36 Å, its shortest new contact is N–N at 1.34 Å and its highest filled level lies about 0.1 eV above the valence band); the same site from its first guess, 0.23 eV higher (its largest move is N's 0.63 Å and its shortest new contact is Ba–N at 2.60 Å); the same site from a starting structure with bonded anions, 0.30 eV higher (its largest move is N's 1.83 Å and its shortest new contact is N–N at 1.25 Å).", "The remaining notes are on the crystal's structure and ground state.", "Calculated moments can open a gap as narrow as this crystal's in one that is really a metal, as r²SCAN's do in TaSe₂, though a real gap may also be wider."]}, "run_times": {"this_property": ["The learned potential PET-OMat, relaxations of a supercell with a vacancy (83 atoms, 1 defect position): 71 s on 16 vCPUs (AMD EPYC).", "r²SCAN relaxation in a fixed cell, 8 runs (2×2×2 k-mesh, spin-polarised): from 82 s (83 atoms, 5 steps) to 9.8 min (83 atoms, 14 steps) on 16 vCPUs, summing to 41 min.", "r²SCAN single point, 8 runs (spin-polarised): from 15 s (14 atoms, 216 k-points) to 12 min (83 atoms, 36 k-points) on 16 vCPUs (AMD EPYC), summing to 26 min.", "r²SCAN single point (14 atoms, 48 k-points, spin-polarised): 19 s on 4 vCPUs (AMD EPYC).", "Together these used 18 vCPU-hours.", "Its runs, timed or not, include those on the perfect crystal, but not any shared ones behind its element's energy."]}}